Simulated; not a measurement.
{"material": "amorphous Ge₀.₈Ti₀.₂O₂ on Si", "family": "amorphous insulators on silicon, germanium and other cubic channels", "design": {"channel": "Si", "host": "Ge", "guest": "Ti", "share": 0.2, "nitrogen": 0}, "what": "one periodic stack of amorphous Ge₀.₈Ti₀.₂O₂ and Si(001), with two interfaces", "formula": "Ti8Ge32O96Si88", "method": "A stack is periodic, with two abrupt interfaces on Si(001), and has no native oxide, interlayer, hydrogen or fixed charge. The insulator has just enough extra anions to take the electrons of the faces' cut bonds. The insulator was melted and quenched between the faces by the learned potential PET-MAD, with every mass set to 25 u, under restraints that keep the channel whole, its back bonds free of anions, the anions apart and the film unpolarised. Then r²SCAN relaxed it for up to about eight steps at one k-point, with the channel's inner planes held, and lined up the two sides by the potentials at their atoms. The insulator's edges are medians over 6 cells of the glass alone, which PET-MAD quenched and r²SCAN relaxed. They are from PBE0 with 1/ε∞ of exact exchange, in one snapshot of PET-MAD's zero-point and 300 K vibrations. The channel's edges are HSE06's at r²SCAN's lattice, with the valence edge raised as spin–orbit coupling raises r²SCAN's. The code is our DFT code, but for the channel's lattice and spin–orbit shift and the glass's ε∞, which are VASP's.", "check_against_measurements": {"summary": "This method failed its check, against internal photoemission from one group on 12 channels and photoemission from seven groups on silicon. Between channels, a change in the insulator's conduction edge over the channel's valence edge was 0.68 eV off (root mean square), where 0.5 was allowed and predicting no change gives 0.70. A change of insulator was 0.69 eV off for electrons, against 0.64, and 0.87 for holes, against 0.92. Without silica, both were about twice as far off as predicting no change. Against internal photoemission, the conduction edges of insulators other than silica lay 0.5 eV too low on silicon, on average, and 0.5 eV too high on germanium. Barriers for holes were 0.7 eV too high on average, and Al₂O₃'s and HfO₂'s on silicon 0.9 to 2.3 eV too high. Nine of the alloy channels weren't compared, SiGe among them. The channel's gap, which the barrier for electrons subtracts, is unchecked, as are the density, the permittivity and the bonds.", "properties": {}}, "caveats": ["The potential feels no long-range field, and it sets where the ions near the interface end up, and so the interface's dipole. Melting eight pairs again in r²SCAN moved their mean barriers by up to 0.7 eV, and the standard errors leave that out.", "A stack has a gap if r²SCAN gives it over 0.3 eV at its one k-point. The others are averaged in, and the mean is unsound if they are the majority.", "By our own rule, a cell is partly crystallised if its cations' strongest Bragg peak is over half a perfect crystal's. Glassy ones have 0.15 to 0.4 of it, and some lie between.", "The hybrid's gaps of these glasses can miss those of real films by about 2 eV either way. Silica's is 9.9 eV against a measured 8.9 (Afanas'ev and Stesmans, 2000)."], "this_stack": {"electron_barrier_ev": 0.936, "hole_barrier_ev": 4.667, "r2scan_gap_at_one_k_point_ev": 0.126}, "mean_of_all_stacks": {"electron_barrier_ev": 1.458, "hole_barrier_ev": 4.144, "percent_with_a_gap": 60.0}, "partly_crystallised": false, "strongest_bragg_peak_of_the_cations": 0.225, "mean_atom_of_the_channel_faces": {"bonds_to_insulator_anions": 2.062, "bonds_to_insulator_cations": 0.0, "bonds_along_the_face": 0.0, "share_with_under_four_bonds": 0.0}, "largest_force_left_ev_angstrom": 0.418, "quench_ps": 13.8, "structure_from_learned_potential": {"lattice_angstrom": [[10.88, 0.0, 0.0], [0.0, 10.88, 0.0], [0.0, 0.0, 34.606]], "sites_fractional": [["Si", 0.9776, 0.9783, 0.3935], ["Si", 0.2768, 0.2758, 0.3931], ["Si", 0.0203, 0.5256, 0.3914], ["Si", 0.218, 0.7368, 0.3933], ["Si", 0.5173, 0.0215, 0.3909], ["Si", 0.72, 0.2286, 0.3931], ["Si", 0.4863, 0.4786, 0.394], ["Si", 0.7723, 0.7702, 0.3954], ["Si", 0.1284, 0.3785, 0.3545], ["Si", 0.3753, 0.1292, 0.3529], ["Si", 0.118, 0.8756, 0.3525], ["Si", 0.3739, 0.6277, 0.3577], ["Si", 0.6204, 0.3723, 0.3526], ["Si", 0.8721, 0.1259, 0.3557], ["Si", 0.6272, 0.874, 0.3551], ["Si", 0.8733, 0.6286, 0.3538], ["Si", 0.0003, 0.2506, 0.3162], ["Si", 0.2489, 0.0006, 0.3151], ["Si", 0.9975, 0.7493, 0.3133], ["Si", 0.253, 0.5038, 0.3151], ["Si", 0.4993, 0.2494, 0.3128], ["Si", 0.7504, 0.9999, 0.3149], ["Si", 0.4992, 0.7494, 0.3163], ["Si", 0.7493, 0.4996, 0.3153], ["Si", 0.125, 0.125, 0.2751], ["Si", 0.375, 0.375, 0.2751], ["Si", 0.125, 0.625, 0.2751], ["Si", 0.375, 0.875, 0.2751], ["Si", 0.625, 0.125, 0.2751], ["Si", 0.875, 0.375, 0.2751], ["Si", 0.625, 0.625, 0.2751], ["Si", 0.875, 0.875, 0.2751], ["Si", 0.0, 0.0, 0.2358], ["Si", 0.25, 0.25, 0.2358], ["Si", 0.0, 0.5, 0.2358], ["Si", 0.25, 0.75, 0.2358], ["Si", 0.5, 0.0, 0.2358], ["Si", 0.75, 0.25, 0.2358], ["Si", 0.5, 0.5, 0.2358], ["Si", 0.75, 0.75, 0.2358], ["Si", 0.125, 0.375, 0.1965], ["Si", 0.375, 0.125, 0.1965], ["Si", 0.125, 0.875, 0.1965], ["Si", 0.375, 0.625, 0.1965], ["Si", 0.625, 0.375, 0.1965], ["Si", 0.875, 0.125, 0.1965], ["Si", 0.625, 0.875, 0.1965], ["Si", 0.875, 0.625, 0.1965], ["Si", 0.0, 0.25, 0.1572], ["Si", 0.25, 0.0, 0.1572], ["Si", 0.0, 0.75, 0.1572], ["Si", 0.25, 0.5, 0.1572], ["Si", 0.5, 0.25, 0.1572], ["Si", 0.75, 0.0, 0.1572], ["Si", 0.5, 0.75, 0.1572], ["Si", 0.75, 0.5, 0.1572], ["Si", 0.125, 0.125, 0.1179], ["Si", 0.375, 0.375, 0.1179], ["Si", 0.125, 0.625, 0.1179], ["Si", 0.375, 0.875, 0.1179], ["Si", 0.625, 0.125, 0.1179], ["Si", 0.875, 0.375, 0.1179], ["Si", 0.625, 0.625, 0.1179], ["Si", 0.875, 0.875, 0.1179], ["Si", 0.9995, 0.9934, 0.0786], ["Si", 0.2483, 0.2519, 0.0772], ["Si", 0.9964, 0.4991, 0.078], ["Si", 0.247, 0.7541, 0.0782], ["Si", 0.4881, 0.0069, 0.0794], ["Si", 0.7509, 0.2521, 0.0783], ["Si", 0.495, 0.5024, 0.0779], ["Si", 0.7543, 0.7488, 0.0789], ["Si", 0.1227, 0.3792, 0.0382], ["Si", 0.3615, 0.1209, 0.0358], ["Si", 0.1121, 0.8615, 0.0371], ["Si", 0.373, 0.6361, 0.0385], ["Si", 0.6163, 0.3687, 0.0401], ["Si", 0.8684, 0.1136, 0.0415], ["Si", 0.6226, 0.8824, 0.046], ["Si", 0.8718, 0.6183, 0.0375], ["Si", 0.0719, 0.2544, 0.9844], ["Si", 0.1938, 0.0208, 0.0007], ["Si", 0.0158, 0.7102, 0.9949], ["Si", 0.2385, 0.5203, 0.0005], ["Si", 0.5174, 0.2229, 0.9994], ["Si", 0.7218, 0.0163, 0.0037], ["Si", 0.525, 0.7471, 0.0032], ["Si", 0.7143, 0.5177, 0.0023], ["O", 0.7737, 0.3228, 0.8285], ["O", 0.0409, 0.0281, 0.4332], ["O", 0.4331, 0.81, 0.7472], ["O", 0.2873, 0.6753, 0.8948], ["Ge", 0.2048, 0.4962, 0.6448], ["Ge", 0.3302, 0.3106, 0.9371], ["Ge", 0.2214, 0.0593, 0.9112], ["Ge", 0.5997, 0.6517, 0.4618], ["O", 0.8685, 0.7658, 0.6869], ["O", 0.266, 0.0963, 0.5795], ["O", 0.618, 0.549, 0.5007], ["Ge", 0.6608, 0.8501, 0.9369], ["O", 0.607, 0.0454, 0.5038], ["O", 0.457, 0.129, 0.6365], ["O", 0.2153, 0.9339, 0.7713], ["O", 0.8173, 0.6423, 0.5599], ["Ge", 0.1132, 0.3955, 0.5851], ["Ge", 0.4309, 0.1568, 0.7889], ["O", 0.189, 0.5365, 0.5941], ["O", 0.3148, 0.7701, 0.8208], ["O", 0.7635, 0.9233, 0.9696], ["O", 0.114, 0.6096, 0.667], ["O", 0.8333, 0.1889, 0.6245], ["O", 0.4631, 0.9354, 0.5802], ["O", 0.8257, 0.1666, 0.8923], ["Ti", 0.5493, 0.829, 0.7114], ["O", 0.2643, 0.6398, 0.7307], ["O", 0.3149, 0.4584, 0.9666], ["O", 0.6843, 0.8529, 0.7399], ["O", 0.9142, 0.8915, 0.7628], ["Ge", 0.3663, 0.5381, 0.883], ["O", 0.6683, 0.4749, 0.5775], ["O", 0.3163, 0.1474, 0.7536], ["O", 0.7884, 0.5637, 0.6477], ["O", 0.2321, 0.9354, 0.8788], ["O", 0.0924, 0.8659, 0.708], ["O", 0.6354, 0.7354, 0.608], ["O", 0.0004, 0.2489, 0.4751], ["O", 0.9929, 0.3596, 0.872], ["O", 0.2231, 0.2113, 0.4319], ["O", 0.3797, 0.3772, 0.4067], ["O", 0.9402, 0.3687, 0.7517], ["Ge", 0.6591, 0.1135, 0.5465], ["O", 0.3395, 0.1645, 0.9086], ["O", 0.4801, 0.8521, 0.8723], ["O", 0.1453, 0.3473, 0.6335], ["O", 0.5273, 0.029, 0.7142], ["Ge", 0.7644, 0.9267, 0.7769], ["O", 0.4527, 0.9994, 0.8049], ["O", 0.3878, 0.8931, 0.5027], ["O", 0.7107, 0.8887, 0.8222], ["O", 0.5202, 0.8187, 0.9609], ["O", 0.6194, 0.1232, 0.4046], ["Ti", 0.8856, 0.3619, 0.4626], ["O", 0.9653, 0.2791, 0.9525], ["O", 0.8032, 0.5313, 0.8808], ["O", 0.1708, 0.393, 0.7158], ["Ge", 0.9063, 0.5229, 0.7601], ["O", 0.2213, 0.982, 0.9564], ["O", 0.7021, 0.9708, 0.6491], ["O", 0.1768, 0.087, 0.5021], ["O", 0.0755, 0.116, 0.8977], ["O", 0.3572, 0.5234, 0.8323], ["Ge", 0.8985, 0.2242, 0.5803], ["O", 0.5761, 0.5212, 0.4279], ["O", 0.0172, 0.1218, 0.5686], ["O", 0.6118, 0.7834, 0.4994], ["Ti", 0.1961, 0.0495, 0.7343], ["Ge", 0.1592, 0.1559, 0.5473], ["Ge", 0.933, 0.8903, 0.7119], ["O", 0.7704, 0.2853, 0.4334], ["Ge", 0.3546, 0.8752, 0.7861], ["O", 0.6843, 0.9692, 0.5706], ["O", 0.8756, 0.8753, 0.4062], ["O", 0.5262, 0.1883, 0.5645], ["Ge", 0.4209, 0.0927, 0.5881], ["O", 0.0742, 0.1599, 0.7439], ["O", 0.7079, 0.1984, 0.6926], ["Ti", 0.5941, 0.9605, 0.854], ["O", 0.181, 0.3158, 0.5464], ["O", 0.3447, 0.4867, 0.6711], ["O", 0.636, 0.346, 0.8951], ["O", 0.7297, 0.7134, 0.9215], ["O", 0.0678, 0.1124, 0.0017], ["O", 0.4772, 0.8816, 0.6596], ["O", 0.7273, 0.7099, 0.4355], ["O", 0.8408, 0.4399, 0.5058], ["Ge", 0.3194, 0.3977, 0.8043], ["Ge", 0.3844, 0.8475, 0.4548], ["O", 0.784, 0.2109, 0.5445], ["O", 0.4487, 0.9692, 0.4287], ["Ge", 0.6379, 0.139, 0.7336], ["Ge", 0.3259, 0.8095, 0.87], ["Ge", 0.0919, 0.3163, 0.7528], ["O", 0.4557, 0.7079, 0.4455], ["O", 0.9027, 0.5423, 0.8102], ["Ge", 0.8956, 0.724, 0.9047], ["O", 0.6676, 0.9596, 0.9006], ["Ge", 0.7372, 0.5257, 0.533], ["Ge", 0.3036, 0.4859, 0.7208], ["O", 0.7376, 0.4696, 0.9589], ["O", 0.912, 0.0323, 0.689], ["Ti", 0.5438, 0.9018, 0.5241], ["O", 0.6177, 0.6314, 0.9971], ["O", 0.9526, 0.3762, 0.5794], ["O", 0.3845, 0.2624, 0.8234], ["O", 0.7745, 0.5568, 0.7332], ["Ge", 0.9682, 0.2323, 0.9031], ["O", 0.2028, 0.2475, 0.9626], ["O", 0.7456, 0.0821, 0.766], ["O", 0.2696, 0.0334, 0.6861], ["Ge", 0.4211, 0.0288, 0.6738], ["Ge", 0.7056, 0.2355, 0.8659], ["Ti", 0.6668, 0.5003, 0.9114], ["O", 0.2434, 0.8172, 0.4326], ["Ge", 0.8741, 0.4355, 0.8464], ["Ge", 0.7313, 0.6042, 0.6024], ["O", 0.3901, 0.4296, 0.7588], ["Ge", 0.7917, 0.0967, 0.6627], ["O", 0.5144, 0.5621, 0.9013], ["O", 0.6043, 0.1294, 0.8467], ["O", 0.1616, 0.3668, 0.7962], ["Ti", 0.1207, 0.6937, 0.7117], ["O", 0.5503, 0.23, 0.7635], ["O", 0.6063, 0.6874, 0.6905], ["O", 0.1201, 0.6288, 0.4055], ["Ge", 0.1097, 0.1439, 0.46], ["O", 0.1288, 0.6146, 0.9865], ["O", 0.9577, 0.7438, 0.9536], ["O", 0.3011, 0.3979, 0.8953], ["O", 0.0141, 0.6301, 0.7451], ["O", 0.9591, 0.4673, 0.4298], ["O", 0.4741, 0.2842, 0.9594], ["Ge", 0.7613, 0.6449, 0.6911], ["O", 0.6236, 0.1199, 0.9891], ["Ti", 0.6035, 0.8929, 0.6143]]}, "structure_after_r2scan": {"lattice_angstrom": [[10.88, 0.0, 0.0], [0.0, 10.88, 0.0], [0.0, 0.0, 34.606]], "sites_fractional": [["Si", 0.9783, 0.9746, 0.3911], ["Si", 0.2722, 0.2722, 0.3903], ["Si", 0.0186, 0.5245, 0.3915], ["Si", 0.2228, 0.7289, 0.3918], ["Si", 0.5165, 0.027, 0.3901], ["Si", 0.7208, 0.2306, 0.3937], ["Si", 0.4803, 0.4742, 0.3942], ["Si", 0.7771, 0.7662, 0.3934], ["Si", 0.1235, 0.3774, 0.3541], ["Si", 0.3756, 0.1296, 0.3512], ["Si", 0.123, 0.8733, 0.3524], ["Si", 0.377, 0.6245, 0.3568], ["Si", 0.6222, 0.3745, 0.3537], ["Si", 0.8713, 0.1265, 0.356], ["Si", 0.6261, 0.873, 0.3565], ["Si", 0.8762, 0.6269, 0.3523], ["Si", 0.9984, 0.2494, 0.3155], ["Si", 0.2496, 0.9999, 0.3143], ["Si", 0.9999, 0.7498, 0.3128], ["Si", 0.2519, 0.5021, 0.3149], ["Si", 0.5015, 0.2521, 0.3127], ["Si", 0.749, 0.999, 0.3153], ["Si", 0.5002, 0.75, 0.3161], ["Si", 0.7493, 0.4993, 0.3147], ["Si", 0.125, 0.125, 0.2751], ["Si", 0.375, 0.375, 0.2751], ["Si", 0.125, 0.625, 0.2751], ["Si", 0.375, 0.875, 0.2751], ["Si", 0.625, 0.125, 0.2751], ["Si", 0.875, 0.375, 0.2751], ["Si", 0.625, 0.625, 0.2751], ["Si", 0.875, 0.875, 0.2751], ["Si", 0.0, 0.0, 0.2358], ["Si", 0.25, 0.25, 0.2358], ["Si", 0.0, 0.5, 0.2358], ["Si", 0.25, 0.75, 0.2358], ["Si", 0.5, 0.0, 0.2358], ["Si", 0.75, 0.25, 0.2358], ["Si", 0.5, 0.5, 0.2358], ["Si", 0.75, 0.75, 0.2358], ["Si", 0.125, 0.375, 0.1965], ["Si", 0.375, 0.125, 0.1965], ["Si", 0.125, 0.875, 0.1965], ["Si", 0.375, 0.625, 0.1965], ["Si", 0.625, 0.375, 0.1965], ["Si", 0.875, 0.125, 0.1965], ["Si", 0.625, 0.875, 0.1965], ["Si", 0.875, 0.625, 0.1965], ["Si", 0.0, 0.25, 0.1572], ["Si", 0.25, 0.0, 0.1572], ["Si", 0.0, 0.75, 0.1572], ["Si", 0.25, 0.5, 0.1572], ["Si", 0.5, 0.25, 0.1572], ["Si", 0.75, 0.0, 0.1572], ["Si", 0.5, 0.75, 0.1572], ["Si", 0.75, 0.5, 0.1572], ["Si", 0.125, 0.125, 0.1179], ["Si", 0.375, 0.375, 0.1179], ["Si", 0.125, 0.625, 0.1179], ["Si", 0.375, 0.875, 0.1179], ["Si", 0.625, 0.125, 0.1179], ["Si", 0.875, 0.375, 0.1179], ["Si", 0.625, 0.625, 0.1179], ["Si", 0.875, 0.875, 0.1179], ["Si", 0.0037, 0.9915, 0.0786], ["Si", 0.2493, 0.2519, 0.0771], ["Si", 0.998, 0.4988, 0.0779], ["Si", 0.2498, 0.7533, 0.078], ["Si", 0.4889, 0.0072, 0.0792], ["Si", 0.7505, 0.2543, 0.0785], ["Si", 0.4967, 0.5027, 0.0778], ["Si", 0.7551, 0.7487, 0.0791], ["Si", 0.1271, 0.3813, 0.0378], ["Si", 0.3653, 0.1241, 0.0354], ["Si", 0.1179, 0.8638, 0.0365], ["Si", 0.3777, 0.6376, 0.0378], ["Si", 0.619, 0.3709, 0.0393], ["Si", 0.8651, 0.1089, 0.0442], ["Si", 0.6241, 0.8823, 0.0463], ["Si", 0.8755, 0.6213, 0.0376], ["Si", 0.0813, 0.2591, 0.9834], ["Si", 0.2007, 0.0243, 0.0004], ["Si", 0.0215, 0.7128, 0.996], ["Si", 0.2428, 0.5226, 0.0004], ["Si", 0.5205, 0.2256, 0.999], ["Si", 0.7224, 0.0181, 0.0041], ["Si", 0.5315, 0.7477, 0.0023], ["Si", 0.7206, 0.5198, 0.0029], ["O", 0.7888, 0.3375, 0.8276], ["O", 0.0459, 0.0185, 0.4308], ["O", 0.47, 0.8082, 0.7482], ["O", 0.3082, 0.685, 0.8921], ["Ge", 0.2369, 0.4655, 0.6445], ["Ge", 0.3385, 0.3206, 0.9358], ["Ge", 0.2316, 0.0674, 0.9114], ["Ge", 0.6227, 0.6263, 0.4586], ["O", 0.9003, 0.7471, 0.6863], ["O", 0.2866, 0.0358, 0.5714], ["O", 0.7271, 0.5154, 0.4835], ["Ge", 0.6718, 0.8509, 0.9372], ["O", 0.6603, 0.9457, 0.5126], ["O", 0.4879, 0.0922, 0.628], ["O", 0.2577, 0.9464, 0.7632], ["O", 0.8571, 0.623, 0.5607], ["Ge", 0.1414, 0.3508, 0.588], ["Ge", 0.4922, 0.1688, 0.7957], ["O", 0.2157, 0.4951, 0.5935], ["O", 0.3244, 0.7869, 0.8182], ["O", 0.7702, 0.9266, 0.9702], ["O", 0.1442, 0.5805, 0.6647], ["O", 0.8664, 0.1462, 0.6246], ["O", 0.4948, 0.8897, 0.5783], ["O", 0.8337, 0.1751, 0.8901], ["Ti", 0.5857, 0.8266, 0.7118], ["O", 0.3072, 0.6363, 0.7248], ["O", 0.3168, 0.4657, 0.9647], ["O", 0.716, 0.8407, 0.7426], ["O", 0.9502, 0.8738, 0.7626], ["Ge", 0.3949, 0.5504, 0.883], ["O", 0.686, 0.4726, 0.5722], ["O", 0.368, 0.1712, 0.7613], ["O", 0.8088, 0.5468, 0.6465], ["O", 0.2548, 0.9462, 0.8782], ["O", 0.1257, 0.8373, 0.703], ["O", 0.6669, 0.7211, 0.6074], ["O", 0.9933, 0.2454, 0.4684], ["O", 0.0114, 0.3584, 0.8704], ["O", 0.2235, 0.2089, 0.43], ["O", 0.3726, 0.3738, 0.4043], ["O", 0.978, 0.3721, 0.757], ["Ge", 0.6856, 0.0594, 0.5473], ["O", 0.3449, 0.1766, 0.9061], ["O", 0.5021, 0.8529, 0.8669], ["O", 0.1812, 0.3132, 0.637], ["O", 0.5529, 0.029, 0.7137], ["Ge", 0.8028, 0.9178, 0.7773], ["O", 0.4881, 0.0019, 0.8043], ["O", 0.408, 0.8685, 0.4984], ["O", 0.7454, 0.8929, 0.8231], ["O", 0.5292, 0.82, 0.9597], ["O", 0.6189, 0.1257, 0.4054], ["Ti", 0.8803, 0.3695, 0.4639], ["O", 0.9737, 0.2836, 0.9513], ["O", 0.8301, 0.5368, 0.8829], ["O", 0.2128, 0.3903, 0.718], ["Ge", 0.9349, 0.5253, 0.7612], ["O", 0.2326, 0.9871, 0.956], ["O", 0.7195, 0.9344, 0.6624], ["O", 0.1787, 0.0734, 0.496], ["O", 0.082, 0.1133, 0.8975], ["O", 0.4061, 0.5411, 0.8318], ["Ge", 0.9199, 0.1819, 0.5788], ["O", 0.5445, 0.5049, 0.4353], ["O", 0.0367, 0.0785, 0.566], ["O", 0.5888, 0.6881, 0.5072], ["Ti", 0.2519, 0.0874, 0.7374], ["Ge", 0.1765, 0.1153, 0.5439], ["Ge", 0.9712, 0.8683, 0.7117], ["O", 0.7654, 0.292, 0.4343], ["Ge", 0.3873, 0.883, 0.7842], ["O", 0.7168, 0.9736, 0.5893], ["O", 0.8776, 0.8724, 0.4049], ["O", 0.5394, 0.1324, 0.5519], ["Ge", 0.4407, 0.0468, 0.5809], ["O", 0.116, 0.1731, 0.7503], ["O", 0.7427, 0.1805, 0.6904], ["Ti", 0.6204, 0.9615, 0.8526], ["O", 0.2118, 0.2711, 0.5503], ["O", 0.3812, 0.4662, 0.6689], ["O", 0.6475, 0.3591, 0.8929], ["O", 0.7448, 0.7178, 0.9204], ["O", 0.0762, 0.1164, 1.0], ["O", 0.4899, 0.8688, 0.6621], ["O", 0.7479, 0.69, 0.4324], ["O", 0.8886, 0.3971, 0.5167], ["Ge", 0.3696, 0.4137, 0.8043], ["Ge", 0.4063, 0.8421, 0.4482], ["O", 0.8014, 0.1688, 0.5443], ["O", 0.4375, 0.985, 0.428], ["Ge", 0.673, 0.1315, 0.7325], ["Ge", 0.3446, 0.8202, 0.8677], ["Ge", 0.132, 0.3302, 0.7577], ["O", 0.5191, 0.7403, 0.4352], ["O", 0.9243, 0.5522, 0.8108], ["Ge", 0.9133, 0.729, 0.905], ["O", 0.679, 0.9628, 0.9008], ["Ge", 0.7831, 0.5075, 0.5309], ["Ge", 0.3481, 0.4814, 0.7189], ["O", 0.7505, 0.4715, 0.9595], ["O", 0.9458, 0.0106, 0.69], ["Ti", 0.5421, 0.8322, 0.5254], ["O", 0.6243, 0.6329, 0.9951], ["O", 0.9816, 0.3296, 0.5842], ["O", 0.4417, 0.2863, 0.8258], ["O", 0.8053, 0.5468, 0.732], ["Ge", 0.9788, 0.2341, 0.9024], ["O", 0.2104, 0.2525, 0.9602], ["O", 0.7836, 0.0704, 0.7633], ["O", 0.3046, 0.064, 0.6866], ["Ge", 0.4485, 0.0233, 0.6721], ["Ge", 0.7164, 0.2486, 0.8637], ["Ti", 0.6879, 0.5096, 0.9122], ["O", 0.2632, 0.7917, 0.433], ["Ge", 0.8946, 0.4435, 0.8469], ["Ge", 0.7584, 0.5886, 0.6003], ["O", 0.4381, 0.4397, 0.758], ["Ge", 0.8191, 0.0635, 0.6639], ["O", 0.537, 0.579, 0.9041], ["O", 0.6224, 0.1353, 0.8422], ["O", 0.2104, 0.3861, 0.7986], ["Ti", 0.155, 0.6723, 0.708], ["O", 0.6022, 0.2318, 0.7639], ["O", 0.6355, 0.6829, 0.6899], ["O", 0.1218, 0.6258, 0.4046], ["Ge", 0.1058, 0.1417, 0.4559], ["O", 0.1313, 0.6147, 0.9865], ["O", 0.966, 0.748, 0.9541], ["O", 0.3277, 0.4101, 0.893], ["O", 0.0518, 0.6205, 0.7452], ["O", 0.9566, 0.4736, 0.4312], ["O", 0.4805, 0.2898, 0.959], ["Ge", 0.7883, 0.632, 0.6894], ["O", 0.6249, 0.1201, 0.9883], ["Ti", 0.6268, 0.8726, 0.6201]]}, "definitions": "The barrier for holes is the channel's valence edge less the insulator's, and that for electrons is the insulator's conduction edge less the channel's. By our own rule, the glass's valence edge passes over one filled level for every 20 anions, which in oxides usually puts it 0.2 to 0.7 eV under the highest, and with nitrogen can put it further. Its conduction edge passes over up to as many empty levels that are spread over fewer than ten atoms.", "run_times": ["r²SCAN and HSE06 on the channel's crystal in our DFT code (8 atoms): 26 s on 16 vCPUs (Intel Xeon).", "melt, quench and vibrations of the glass with PET-MAD, 6 runs (105 atoms): 831 to 1,770 s each on 4 vCPUs (Intel Xeon).", "r²SCAN relaxation of the glass in our DFT code, 6 runs (105 atoms): 227 to 705 s each on 16 vCPUs (Intel Xeon).", "levels of the glass in our DFT code, once with HSE06 and twice with dielectric-dependent PBE0, 6 runs (105 atoms): 500 to 830 s each on 16 vCPUs (AMD EPYC, Intel Xeon).", "melt and quench of the insulator on the channel with PET-MAD, 10 runs (224 atoms): 664 to 1,616 s each on 16 vCPUs (AMD EPYC, Intel Xeon).", "r²SCAN relaxation of the stack in our DFT code, 10 runs (224 atoms): 212 to 462 s each on 16 vCPUs (Intel Xeon)."]}